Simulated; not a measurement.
{"material": "amorphous Sr₀.₈Si₀.₂O₁.₂ on 4H-SiC", "family": "amorphous insulators on GaN and silicon carbide", "design": {"channel": "4H-SiC", "host": "Sr", "guest": "Si", "share": 0.2, "nitrogen": 0}, "what": "band alignment of amorphous Sr₀.₈Si₀.₂O₁.₂ on 4H-SiC(0001)", "method": "The line-up is the mean of 10 stacks in r²SCAN, and the insulator's edges are the median of 6 vibrating cells in dielectric-dependent PBE0. All were quenched with the learned potential PET-MAD. The channel's edges are HSE06's, with spin–orbit coupling. The code is our DFT code, but for the channel's lattice and spin–orbit shift and the permittivity, which are VASP's. The interfaces are abrupt, with no interlayer. A stack has a gap if r²SCAN gives it over 0.3 eV at its one k-point. The others are averaged in, and the barriers are unsound if they are the majority. VASP is version 6.6.1, in our patched build r9 for the channel, and our patched build r10 for the permittivity. Stacks and cells of the glass are tested by their structures, with limits of our own, and those that fail are left out of the means. A stack fails if no chain of bonds leads through its insulator, if it holds a molecule of N₂, or if it partly crystallised. A cell of the glass fails for either of the last two reasons, and also counts as partly crystallised if neighbouring cations' bond-order vectors q₆ overlap by over 0.5 on average. One with a bond between two anions is also run in r²SCAN on 2×2×2 k-points, and fails unless it has a gap of at least 0.5 eV there. Any that fail several tests are counted under only one. The method's own check against measurements was made without these tests. PET-MAD gives forces in two ways, as the gradient of its energy and by a quicker direct prediction, which needn't agree with it. The glass alone was quenched with the gradient. The stacks, and the glasses in the method's own check against measurements, were quenched with the direct forces. On average, the middles of the stacks' films are 84% as dense as the glass. The optical permittivity is from r²SCAN in VASP.", "check_against_measurements": {"summary": "Barriers for holes were compared with 18 photoemission values from three groups, mostly of simple oxides on GaN. A change of insulator within one group's values was 0.63 eV off, against 1.03 eV for predicting no change, but among the metal oxides alone it was hardly better than predicting no change. Barriers for electrons failed the same check (1.6 eV off, no better than no change), and oxynitrides, the interface's own dipole and the other properties are unchecked.", "properties": {"barrier for holes": {"bar": "missed, with an error in a change of 0.63 eV, where 0.5 was allowed and predicting no change gives 1.03", "least_change_taken_as_resolved": "0.65 eV"}}, "failed": {"barrier for electrons": "an error in a change of 1.63 eV, against a bar of 0.50 and 1.60 for predicting no change"}}, "known_limit": "Against 12 measured cases on GaN and SiC, ten of this method's conduction edges were within about 0.8 eV, as often high as low. MgO's was about 3 eV too low, and that of an oxide of Al and Ti 1.5 eV too high. So a change in the barrier for electrons between insulators was no better than predicting none.", "caveats": ["By our own rule, a cell is partly crystallised if its cations' strongest Bragg peak is over half a perfect crystal's. Glassy ones have 0.15 to 0.4 of it, and some lie between.", "The hybrid's gaps of these glasses can miss those of real films by about 2 eV either way. Silica's is 9.9 eV against a measured 8.9 (Afanas'ev and Stesmans, 2000), and MgO's barriers on GaN are 2.3 eV for holes and 0.1 for electrons, against a measured 1.2 and 2.8 (Supardan and colleagues, 2019)."], "percent_of_stacks_with_a_gap": 100.0, "channel_gap_ev": 3.137, "values": {"electron_barrier_ev": -0.045, "hole_barrier_ev": 2.339, "insulator_gap_ev": 5.431, "density_g_cm3": 4.058, "optical_permittivity": 2.974}, "standard_errors_of_sampling": {"electron_barrier_ev": 0.154, "hole_barrier_ev": 0.156, "insulator_gap_ev": 0.118, "density_g_cm3": 0.019, "optical_permittivity": 0.017}, "tests_of_the_structures": {"stacks": {"calculated": 10, "passed": 10}, "cells_of_the_glass": {"calculated": 6, "passed": 6}}, "definitions": "The barrier for holes is the channel's valence edge less the insulator's, and that for electrons is the insulator's conduction edge less the channel's. By our own rule, the glass's valence edge passes over one filled level for every 20 anions, which in oxides usually puts it 0.2 to 0.7 eV under the highest, and with nitrogen can put it further. Its conduction edge passes over up to as many empty levels that are spread over fewer than ten atoms.", "run_times": ["r²SCAN and HSE06 on the channel's crystal in our DFT code (8 atoms): 8 s on 16 vCPUs (Intel Xeon).", "melt and quench of the insulator on the channel with PET-MAD, 10 runs (279 atoms): 828 to 8,291 s each on 16 vCPUs (AMD EPYC, Intel Xeon).", "r²SCAN relaxation of the stack in our DFT code, 10 runs (375 atoms): 219 to 902 s each on 16 vCPUs (AMD EPYC, Intel Xeon).", "melt, quench and vibrations of the glass with PET-MAD, on its energy's gradient, 6 runs (99 atoms): 2,998 to 3,094 s each on 4 vCPUs (AMD EPYC).", "r²SCAN relaxation of the glass in our DFT code, 6 runs (99 atoms): 210 to 465 s each on 16 vCPUs (AMD EPYC, Intel Xeon).", "levels of the glass in our DFT code, once with HSE06 and twice with dielectric-dependent PBE0, 6 runs (99 atoms): 215 to 635 s each on 16 vCPUs (AMD EPYC, Intel Xeon)."]}